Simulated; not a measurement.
{"formula": "Sc2IrSi2", "space_group": "P4/mbm", "property": "Bader charges", "method": {"name": "r²SCAN, with Bader's analysis of the density", "program": "our DFT code", "known_error": "In our tests on over 100 crystals, our DFT code's and VASP's mean charges of an element differed by 0.01 e in the median, and by about 0.3 e at most, in perchlorates, where our DFT code's match a calculation with all the electrons."}, "notes": ["A Bader charge is not an oxidation state: in a salt it's usually smaller, and in an alloy it also counts how the atoms share the space.", "Our own script averages the atoms' charges, and gives any maximum of the density on a bond between two like atoms of a non-metal or metalloid to those atoms.", "Electrons between the atoms, as in an electride, count as an atom's unless the density has a maximum there.", "The values leave out spin–orbit coupling."], "caution": "The crystal's structure or ground state is in some doubt; see the notes after the results.", "structure": {"cell": {"a": 6.287, "c": 4.17}, "sites": [["Sc", "4g", 0.1728, 0.6728, 0], ["Ir", "2b", 0, 0, 0.5], ["Si", "4h", 0.3654, 0.8654, 0.5]], "relaxed_in": "r²SCAN", "starting_structure": "a calculated one from the Open Quantum Materials Database"}, "values": {"mean_charges_e": {"Sc": 1.53, "Ir": -1.84, "Si": -0.61}, "mean_basin_volumes_Å3": {"Sc": 10.9, "Ir": 25.8, "Si": 17.5}}, "ground_state": {"method": "r²SCAN", "program": "our DFT code", "energy_above_hull_meV_per_atom": 12, "magnetic_order": "none"}, "notes_on_the_results": {"notes": ["The remaining notes are on the crystal's structure and ground state.", "Learned potentials relaxed some other structures of this formula and put them higher, and DFT didn't calculate them, so one may still be lower."]}, "run_times": {"this_property": ["Our DFT code, r²SCAN single point with Bader charges (10 atoms, 512 k-points): 25 s on 4 vCPUs (AMD EPYC)."]}}